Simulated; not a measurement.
{"formula": "Mn2Pd6Cu", "space_group": "P4_2/mnm", "property": "plasma frequency and Fermi velocity", "method": {"name": "r²SCAN", "program": "The DFT code and BoltzTraP2 26.3.1", "known_error": "In our tests on 28 metals, its plasma frequencies missed the measured ones by 13% in the median and were mostly too high, most of all in the magnets Fe and FeSn, at 1.7 and 2.6 times the measured."}, "notes": ["BoltzTraP2 interpolated the bands from 2393 irreducible k-points. The sums over the Fermi surface are at 300 K, without spin–orbit coupling. The plasma frequency is Drude's, unscreened. All electrons are taken to have one mean free path λ, which isn't calculated. Correlations that make electrons heavier are left out.", "These are the figures of the magnetic order that is given, and can change much with that order.", "The remaining notes are on the crystal's structure and ground state.", "A non-collinear magnetic order, of which none was calculated, may be lower.", "r²SCAN can give a metal moments that are too large, or that the real one lacks, and can choose the wrong order."], "values": {"plasma_frequency_eV": 3.93, "rms_fermi_velocity_1e5_m_per_s": 5.29, "resistivity_times_mean_free_path_1e-16_ohm_m2": 19.7, "lowest_plasma_frequency_eV": 3.32, "highest_plasma_frequency_eV": 4.21, "resistivity_times_mean_free_path_along_best_axis_1e-16_ohm_m2": 17.5, "resistivity_times_mean_free_path_along_worst_axis_1e-16_ohm_m2": 26.2}, "structure": {"cell": {"a": 8.086, "c": 3.992}, "sites": [["Mn", "4f", 0.3182, 0.3182, 0], ["Pd", "4g", 0.3539, 0.6461, 0], ["Pd", "8i", 0.0121, 0.6728, 0], ["Cu", "2a", 0, 0, 0]], "relaxed_in": "r²SCAN", "starting_structure": "a calculated one from the Alexandria database"}, "ground_state": {"method": "r²SCAN", "program": "dft", "energy_above_hull_meV_per_atom": 3, "magnetic_order": "antiferromagnetic"}, "notes_on_the_results": {"notes": ["The plasma frequency is 4.21 eV in the ab plane and 3.32 along c, with a root mean square of 3.93. On their own k-mesh, these sums have 0.31 states per eV and atom at the Fermi level.", "The resistivity times λ is 17.5 × 10⁻¹⁶ Ω m² in the ab plane and 26.2 along c, with a harmonic mean of 19.7."]}, "run_times": {"this_property": ["r²SCAN single point with band energies, 26 runs (18 atoms, 350 k-points, spin-polarised): from 27 s (bands at 59 k-points) to 3.7 min (bands at 240 k-points) on 16 vCPUs, summing to 36 min.", "BoltzTraP2, band interpolation and Boltzmann transport, 5 runs (18 atoms, 22 bands): from 8 s (59 irreducible k-points) to 82 s (2,393 irreducible k-points) on 4 vCPUs (AMD EPYC), summing to 2.5 min.", "Together these used 9.9 vCPU-hours."]}}